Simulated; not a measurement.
{"material": "Hf0.5Zr0.5O2 with Mg on 3.12% of the cation sites and compensating vacancies on 1.56% of the O sites, stress-free", "series": ["Hf0.5Zr0.5O2 with 1 X on cation sites and 1 anion vacancy, in a cell of 32 formula units, stress-free: the element X changes", "Fluorite oxides with 1 Mg on cation sites and 1 anion vacancy, in a cell of 32 formula units, stress-free: the host changes", "Hf0.5Zr0.5O2 with n Mg on cation sites and n anion vacancies, in a cell of 32 formula units, stress-free: the number n changes"], "method": "Plane-wave PAW DFT in our DFT code, with static nuclei, in a neutral periodic cell of 32 formula units, Zr16Hf15MgO63. Structures were searched with the learned potential PET-MAD, which also proposed the steps, and relaxed on r²SCAN+rVV10's forces at the k-point (¼, ¼, ¼). Values in r²SCAN, PBEsol and LDA are each relaxed again in that functional, on its own lattice, and HSE06's are single points on the r²SCAN+rVV10 structures. Energies, gaps and charges are taken on four k-points that include Γ, after a search for lower electronic states, which also tries spin in the main method, and in the others if the gap is narrow. A gap is between the last filled and the first empty level there, a defect's included. The smooth cutoff is centred at 570 eV, or 510 eV in HSE06. The cell's edges are free and its angles held, but for the monoclinic phase's own. The polar phase's long axis is a, its polar and spacer layers alternate along b, and its polar axis is c. Space groups are those of the pure oxides. Each phase was tested for a plateau by relaxing its atoms further, towards 0.001 eV/Å, and then its cell if they moved, and any fall of over 0.5 meV per formula unit was kept. The cations are in one fixed quasi-random arrangement. Coordinations are Hoppe's effective ones, with their weighted bond lengths. PET-MAD tried each compensating vacancy or guest anion on each site in turn, separately in each stress-free phase. The search for the tetragonal phase leans against forms in which Hf and Zr lose their eighth bond, and of two searches for a sevenfold phase, one that keeps it whole is preferred to one that half collapses. Two cells' levels are lined up by the mean electrostatic potential at their O atoms. There is no vibrational, surface or interface energy.", "known_errors": ["The checks against measurements give mean differences, for r²SCAN+rVV10 unless another method is named. Our marks were set beforehand. A value's is in brackets, and changes between compositions or stresses have to be within 50% of their size, with 80% going the right way.", "The polar phase's lattice constants, against measured ones of HfO2 with Ce, Y or Zr and of ZrO2: 0.6% off on 16 values (mark 1%). This met our marks.", "The HSE06 gap, against a film of Hf0.5Zr0.5O2: 6% too high on 1 value (mark 10%). This met our marks.", "The tetragonal phase's energy over the monoclinic's at 0 K, against the heats of that change in hot HfO2 and ZrO2: 28% too high on 2 values (mark 30%); the change is 98% off. This missed our marks.", "Whether the dopants with which one lab found a high remanent polarisation (Y, La, Sr, Ba, Nd, Sm and Er) favour polar over monoclinic HfO2, at 6.25%, more than those with a low one (Al, Ga, In, Mg, Co and Ni): 42 of 42 pairs go the right way. This met our marks. The order within either group wasn't tested.", "Which way HfO2's phases move with more Y, Sr, Ba, Mg or Ce, against experiment: 5 of 6 go the right way. This met our marks. The wrong one is Mg's.", "Other dopants weren't checked, nor the effects of vacancies or strain.", "VASP's r²SCAN+rVV10 differs by 6% on 23 energies (of 36 meV per formula unit on average).", "In undoped crystals, on 33 energies (of 47 meV per formula unit on average), the differences from the RPA are 6% for r²SCAN+rVV10, 33% for r²SCAN, 13% for PBEsol, 35% for LDA and 50% for HSE06.", "A doped cell's stress-free phases are searched twice, the second time harder. So a lower form may remain.", "Another quasi-random arrangement of the dopants changed 84 energies between phases by 24% on average, and 28 meV per formula unit at most."], "doubts": ["Some of these results are doubtful; see the notes after them."], "energy_over_the_polar_phase_meV_per_formula_unit": {"monoclinic (P2₁/c)": {"r²SCAN+rVV10": -38.1, "r²SCAN": -54.2, "PBEsol": -54.6, "LDA": -42.3, "HSE06": -65.4, "methods_agree_on_the_sign": "yes"}, "antipolar orthorhombic (Pbca)": {"r²SCAN+rVV10": -13.4, "r²SCAN": -10.0, "PBEsol": -10.8, "LDA": -12.5, "HSE06": -7.4, "methods_agree_on_the_sign": "yes"}, "tetragonal (P4₂/nmc)": {"r²SCAN+rVV10": 37.6, "r²SCAN": 41.2, "PBEsol": 35.4, "LDA": 22.6, "HSE06": 39.3, "methods_agree_on_the_sign": "yes"}, "non-polar orthorhombic (Pbcn)": {"r²SCAN+rVV10": 100.7, "r²SCAN": 62.0, "PBEsol": 96.9, "HSE06": 40.2, "methods_agree_on_the_sign": "yes among these, but there is no value in LDA"}}, "lowest_of_these": {"r²SCAN+rVV10": "monoclinic", "r²SCAN": "monoclinic", "PBEsol": "monoclinic", "LDA": "monoclinic", "HSE06": "monoclinic"}, "changes": {"from": "Hf0.5Zr0.5O2, stress-free", "the monoclinic (P2₁/c) phase's energy over the polar phase's, in meV per formula unit": {"r²SCAN+rVV10": 0.8, "r²SCAN": 1.5, "PBEsol": 1.8, "LDA": 1.9, "HSE06": 0.2, "methods_agree_on_the_sign": "too close to tell"}, "the antipolar orthorhombic (Pbca) phase's energy over the polar phase's, in meV per formula unit": {"r²SCAN+rVV10": 3.4, "r²SCAN": 3.0, "PBEsol": 3.2, "LDA": 3.4, "HSE06": 3.1, "methods_agree_on_the_sign": "yes"}, "the tetragonal (P4₂/nmc) phase's energy over the polar phase's, in meV per formula unit": {"r²SCAN+rVV10": -16.3, "r²SCAN": -15.2, "PBEsol": -15.1, "LDA": -16.6, "HSE06": -14.9, "methods_agree_on_the_sign": "yes"}, "the non-polar orthorhombic (Pbcn) phase's energy over the polar phase's, in meV per formula unit": {"r²SCAN+rVV10": 12.4, "r²SCAN": 15.5, "PBEsol": 11.4, "HSE06": 20.7, "methods_agree_on_the_sign": "yes among these, but there is no value in LDA"}, "the polar phase's gap, in eV": {"r²SCAN+rVV10": -0.48, "r²SCAN": -0.41, "PBEsol": -0.36, "LDA": -0.4, "HSE06": -0.47, "methods_agree_on_the_sign": "yes"}, "the polar phase's last filled and first empty levels, in eV": {"HSE06": [0.03, -0.44]}}, "phases": {"polar orthorhombic (Pca2₁)": {"search": "PET-MAD relaxed 91 starts, of which 91 kept this phase, and r²SCAN+rVV10 refined 6.", "r²SCAN+rVV10": {"a_b_c_A": [5.241, 5.038, 5.075], "volume_per_cation_site_A3": 33.5, "by_element": {"Mg": {"coordination": 5.5, "bond_A": 2.104, "bader_charge_e": 1.77}, "Hf": {"coordination": 6.7, "bond_A": 2.128, "bader_charge_e": 2.73}, "Zr": {"coordination": 6.7, "bond_A": 2.143, "bader_charge_e": 2.69}, "O": {"coordination": 3.4, "bond_A": 2.134, "bader_charge_e": -1.36}}, "mean_anion_shifts_from_fluorite_A": {"tetragonal_along_a": 0.343, "polar_along_c": 0.273, "antipolar_along_c": 0.271}, "rms_shift_from_the_pure_phase_A": 0.08}, "r²SCAN": {"a_b_c_A": [5.258, 5.049, 5.089]}, "PBEsol": {"a_b_c_A": [5.234, 5.033, 5.068]}, "LDA": {"a_b_c_A": [5.188, 4.996, 5.026]}, "gap_eV": {"r²SCAN+rVV10": 4.1, "r²SCAN": 4.17, "PBEsol": 3.67, "LDA": 3.65, "HSE06": 5.25}, "lowest_sites_found": [{"what": "anion vacancy", "bonded_sites": ["Hf", "Mg", "Zr"], "nearest_dopant_A": 2.0}]}, "monoclinic (P2₁/c)": {"search": "PET-MAD relaxed 91 starts, of which 91 kept this phase, and r²SCAN+rVV10 refined 6.", "r²SCAN+rVV10": {"a_b_c_A": [5.28, 5.117, 5.196], "angles_deg": [90.0, 90.0, 99.3], "volume_per_cation_site_A3": 34.63, "by_element": {"Mg": {"coordination": 5.8, "bond_A": 2.121, "bader_charge_e": 1.77}, "Hf": {"coordination": 6.7, "bond_A": 2.124, "bader_charge_e": 2.72}, "Zr": {"coordination": 6.6, "bond_A": 2.137, "bader_charge_e": 2.68}, "O": {"coordination": 3.4, "bond_A": 2.131, "bader_charge_e": -1.36}}}, "r²SCAN": {"a_b_c_A": [5.311, 5.139, 5.194], "angles_deg": [90.0, 90.0, 99.5]}, "PBEsol": {"a_b_c_A": [5.286, 5.119, 5.183], "angles_deg": [90.0, 90.0, 99.7]}, "LDA": {"a_b_c_A": [5.23, 5.073, 5.151], "angles_deg": [90.0, 90.0, 99.6]}, "gap_eV": {"r²SCAN+rVV10": 4.29, "r²SCAN": 4.3, "PBEsol": 3.74, "LDA": 3.73, "HSE06": 5.38}, "last_filled_and_first_empty_levels'_shifts_from_the_polar_phase_eV": {"HSE06": [0.02, 0.15]}, "lowest_sites_found": [{"what": "anion vacancy", "bonded_sites": ["Hf", "Mg", "Zr"], "nearest_dopant_A": 2.1}]}, "antipolar orthorhombic (Pbca)": {"search": "PET-MAD relaxed 91 starts, of which 91 kept this phase, and r²SCAN+rVV10 refined 8.", "r²SCAN+rVV10": {"a_b_c_A": [5.232, 5.011, 5.078], "volume_per_cation_site_A3": 33.28, "by_element": {"Mg": {"coordination": 5.9, "bond_A": 2.128, "bader_charge_e": 1.77}, "Hf": {"coordination": 6.7, "bond_A": 2.127, "bader_charge_e": 2.73}, "Zr": {"coordination": 6.8, "bond_A": 2.148, "bader_charge_e": 2.69}, "O": {"coordination": 3.4, "bond_A": 2.136, "bader_charge_e": -1.36}}}, "r²SCAN": {"a_b_c_A": [5.243, 5.025, 5.092]}, "PBEsol": {"a_b_c_A": [5.226, 5.005, 5.071]}, "LDA": {"a_b_c_A": [5.186, 4.966, 5.028]}, "gap_eV": {"r²SCAN+rVV10": 4.28, "r²SCAN": 4.34, "PBEsol": 3.81, "LDA": 3.79, "HSE06": 5.44}, "last_filled_and_first_empty_levels'_shifts_from_the_polar_phase_eV": {"HSE06": [-0.11, 0.07]}, "lowest_sites_found": [{"what": "anion vacancy", "bonded_sites": ["Hf", "Hf", "Mg"], "nearest_dopant_A": 2.0}]}, "tetragonal (P4₂/nmc)": {"search": "PET-MAD relaxed 91 starts, of which 91 kept this phase, and r²SCAN+rVV10 refined 18.", "r²SCAN+rVV10": {"a_b_c_A": [5.172, 5.065, 5.064], "volume_per_cation_site_A3": 33.17, "by_element": {"Mg": {"coordination": 4.8, "bond_A": 2.084, "bader_charge_e": 1.77}, "Hf": {"coordination": 6.6, "bond_A": 2.136, "bader_charge_e": 2.73}, "Zr": {"coordination": 6.7, "bond_A": 2.155, "bader_charge_e": 2.7}, "O": {"coordination": 3.4, "bond_A": 2.144, "bader_charge_e": -1.36}}, "rms_shift_from_the_pure_phase_A": 0.11, "share_of_Hf_and_Zr_with_eight_bonds_of_those_that_vacancies_allow": 1}, "r²SCAN": {"a_b_c_A": [5.199, 5.078, 5.079]}, "PBEsol": {"a_b_c_A": [5.159, 5.058, 5.058]}, "LDA": {"a_b_c_A": [5.092, 5.017, 5.016]}, "gap_eV": {"r²SCAN+rVV10": 4.63, "r²SCAN": 4.64, "PBEsol": 4.12, "LDA": 4.04, "HSE06": 5.77}, "last_filled_and_first_empty_levels'_shifts_from_the_polar_phase_eV": {"HSE06": [-0.1, 0.41]}, "lowest_sites_found": [{"what": "anion vacancy", "bonded_sites": ["Hf", "Hf", "Mg", "Zr"], "nearest_dopant_A": 2.1}]}, "non-polar orthorhombic (Pbcn)": {"search": "PET-MAD relaxed 91 starts, of which 90 kept this phase, and r²SCAN+rVV10 refined 6.", "r²SCAN+rVV10": {"a_b_c_A": [5.63, 4.979, 5.188], "volume_per_cation_site_A3": 36.35, "by_element": {"Mg": {"coordination": 4.9, "bond_A": 2.037, "bader_charge_e": 1.76}, "Hf": {"coordination": 5.7, "bond_A": 2.078, "bader_charge_e": 2.73}, "Zr": {"coordination": 5.7, "bond_A": 2.092, "bader_charge_e": 2.7}, "O": {"coordination": 2.9, "bond_A": 2.085, "bader_charge_e": -1.36}}}, "r²SCAN": {"a_b_c_A": [5.712, 4.953, 5.226]}, "PBEsol": {"a_b_c_A": [5.655, 4.962, 5.19]}, "gap_eV": {"r²SCAN+rVV10": 4.32, "r²SCAN": 4.35, "PBEsol": 4.0, "HSE06": 5.52}, "last_filled_and_first_empty_levels'_shifts_from_the_polar_phase_eV": {"HSE06": [-0.31, -0.04]}, "lowest_sites_found": [{"what": "anion vacancy", "bonded_sites": ["Hf", "Mg", "Zr"], "nearest_dopant_A": 2.0}]}}, "r²SCAN+rVV10_structure_of_the_polar_phase": {"cell_A": [[10.483, 0.0, 0.0], [0.0, 10.076, 0.0], [0.0, 0.0, 10.149]], "fractional_positions": {"Mg": "0.0296 0.0290 0.0142", "Hf": "0.0167 0.0092 0.4969; 0.9849 0.2383 0.7501; 0.0173 0.5049 0.4968; 0.9852 0.7436 0.2511; 0.2666 0.2399 0.4999; 0.2674 0.7424 0.4993; 0.4834 0.2410 0.2506; 0.4842 0.2392 0.7485; 0.5108 0.5051 0.0021; 0.5165 0.5078 0.5019; 0.4816 0.7406 0.2512; 0.7375 0.0108 0.7481; 0.7694 0.2381 0.9979; 0.7671 0.2404 0.4994; 0.7478 0.7365 0.0116", "Zr": "0.9858 0.2396 0.2470; 0.0137 0.5118 0.0011; 0.9902 0.7355 0.7340; 0.2321 0.0083 0.2493; 0.2282 0.0092 0.7535; 0.2648 0.2414 0.9981; 0.2344 0.5094 0.2483; 0.2348 0.5056 0.7506; 0.2612 0.7469 0.9977; 0.5171 0.0101 0.9990; 0.5167 0.0098 0.4987; 0.4831 0.7422 0.7496; 0.7386 0.0114 0.2447; 0.7348 0.5036 0.2534; 0.7346 0.5062 0.7548; 0.7641 0.7422 0.5005", "O": "0.1376 0.1501 0.1292; 0.1174 0.1458 0.3774; 0.1322 0.1436 0.6241; 0.1215 0.1553 0.8736; 0.0646 0.4138 0.1801; 0.1834 0.4088 0.4302; 0.0662 0.4090 0.6785; 0.1845 0.4157 0.9348; 0.1307 0.6489 0.1244; 0.1169 0.6451 0.3750; 0.1349 0.6424 0.6213; 0.1108 0.6453 0.8720; 0.0672 0.9108 0.1891; 0.1850 0.9109 0.4338; 0.0639 0.9097 0.6755; 0.1629 0.9046 0.9252; 0.3866 0.1060 0.1243; 0.3673 0.1071 0.3748; 0.3836 0.1061 0.6244; 0.3680 0.1039 0.8744; 0.3183 0.3413 0.1811; 0.4337 0.3401 0.4318; 0.3169 0.3384 0.6800; 0.4339 0.3399 0.9263; 0.3822 0.6062 0.1255; 0.3667 0.6060 0.3759; 0.3842 0.6054 0.6246; 0.3627 0.6076 0.8761; 0.3189 0.8411 0.1785; 0.4337 0.8404 0.4290; 0.3145 0.8394 0.6804; 0.4311 0.8437 0.9288; 0.6342 0.1456 0.1235; 0.6186 0.1457 0.3734; 0.6339 0.1458 0.6243; 0.6182 0.1445 0.8738; 0.5649 0.4085 0.1811; 0.6826 0.4092 0.4329; 0.5670 0.4103 0.6829; 0.6847 0.4134 0.9351; 0.6276 0.6404 0.1310; 0.6144 0.6445 0.3783; 0.6354 0.6428 0.6294; 0.6094 0.6427 0.8811; 0.5722 0.9039 0.1745; 0.6850 0.9101 0.4271; 0.5687 0.9101 0.6796; 0.6952 0.9085 0.9278; 0.8841 0.1094 0.1217; 0.8683 0.1050 0.3739; 0.8838 0.1055 0.6218; 0.8670 0.1078 0.8705; 0.8168 0.3402 0.1773; 0.9311 0.3406 0.4284; 0.8152 0.3394 0.6790; 0.9288 0.3500 0.9219; 0.8787 0.6068 0.1254; 0.8665 0.6061 0.3762; 0.8852 0.6007 0.6248; 0.8657 0.6418 0.8786; 0.8223 0.8424 0.1699; 0.9338 0.8390 0.4310; 0.8209 0.8413 0.6825"}}, "notes_on_the_results": {"doubts": ["In LDA, the Pbcn phase relaxed to a structure nearer to the polar phase. It ended 0.08 Å rms from the pure polar phase, with 0 atoms over 0.7 Å from its sites, and 4% of the way to the antipolar phase."]}, "run_times": ["one phase's search with PET-MAD, and its r²SCAN+rVV10 relaxations in our DFT code, 10 runs (95 atoms): 523 to 2,620 s each on 4 vCPUs (AMD EPYC).", "tighter r²SCAN+rVV10 relaxations of the phases in our DFT code, 5 runs (95 atoms): 71 to 122 s each on 8 vCPUs (AMD EPYC, Intel Xeon).", "r²SCAN+rVV10 single points in our DFT code, with a search for lower electronic states and Bader charges (95 atoms): 1,368 s on 8 vCPUs (AMD EPYC).", "the phases, bands and saddle relaxed again in r²SCAN, in our DFT code, with steps from PET-MAD (95 atoms): 2,133 s on 4 vCPUs (AMD EPYC).", "tighter r²SCAN relaxations of the phases in our DFT code (95 atoms): 495 s on 8 vCPUs (Intel Xeon).", "r²SCAN single points in our DFT code, with a search for lower electronic states (95 atoms): 337 s on 16 vCPUs (AMD EPYC).", "the phases, bands and saddle relaxed again in PBEsol, in our DFT code, with steps from PET-MAD (95 atoms): 1,325 s on 4 vCPUs (AMD EPYC).", "tighter PBEsol relaxations of the phases in our DFT code (95 atoms): 176 s on 8 vCPUs (AMD EPYC).", "PBEsol single points in our DFT code, with a search for lower electronic states (95 atoms): 139 s on 8 vCPUs (AMD EPYC).", "the phases, bands and saddle relaxed again in LDA, in our DFT code, with steps from PET-MAD (95 atoms): 2,052 s on 4 vCPUs (AMD EPYC).", "tighter LDA relaxations of the phases in our DFT code (95 atoms): 253 s on 8 vCPUs (Intel Xeon).", "LDA single points in our DFT code, with a search for lower electronic states (95 atoms): 84 s on 16 vCPUs (AMD EPYC).", "HSE06 single points in our DFT code, with a search for lower electronic states (95 atoms): 85 s on one H200.", "r²SCAN+rVV10 single points in our DFT code, with a search for lower electronic states (95 atoms): 111 s on 16 vCPUs (AMD EPYC).", "HSE06 single points in our DFT code, with a search for lower electronic states (95 atoms): 100 s on one H100."]}